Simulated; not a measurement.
{"material": "amorphous SiO₂/largely crystalline HfO₂ with an oxide layer of 75% B and 25% Sm", "family": "dipole layers between amorphous silica and largely crystalline hafnia", "design": {"dopant": "Sm", "codopant": "B", "share": 75}, "added_cations_1e14_per_cm2": {"B": 5.44, "Sm": 1.81}, "method": "Learned potentials made this structure. NEP89 quenched the two films, and PET-MAD relaxed them, and then, with every mass set to 25 u, melted the middle of the stack at 5000 K, held it at 3200 K for 4.5 ps, cooled it to 1400 K in 9 ps and then to 100 K, and relaxed it. r²SCAN in our DFT code at 500 eV (PAW, Γ point, dipole correction) then relaxed it for up to 12 steps, towards 0.12 eV/Å. Atoms tagged 0 stayed where the potentials put them, and those tagged 2 moved as one body. The undoped stacks' and crystalline oxides' values were calculated beforehand in our DFT code, with the same PAW files. A threshold shift is the vacuum step of a blank, which is the same stack with a layer of HfO₂, less this stack's. The learned potential is poor for open 4f shells, so it melted Y in place of Sm, and only the DFT relaxation tells the two apart. There Sm is trivalent, with its 4f electrons held in the core, so their levels are left out of the gap.", "check_against_measurements": "This method missed its check: for six elements, differences between mean shifts were 0.32 V off, where 0.25 was allowed and predicting no change gives 0.44. That supports a large change's direction, and not its size. The other quantities are unchecked. No measured shift was compared for B. No measured shift was compared for Sm.", "limits": "There is no silicon channel, gate metal or fixed charge, and the layer was put at the interface by hand. The potentials have no explicit long-range electrostatics. PET-MAD's energies favour large dipoles more than r²SCAN's do, so it probably exaggerates differences between layers. The slab's free faces can set its gap. The melt's height is fixed by an assumed volume for each oxide, which the added thickness mostly repeats.", "note": "This is one small glass. Its step scatters from glass to glass by 0.6 to 1.2 V, depending on the layer, so only the mean of many is a prediction. A state's shares are as our DFT code divides it among the atoms, and another division would give other shares.", "caution": "Some of these results are doubtful; see the notes after them.", "zero_of_the_shifts": "The blank only adds HfO₂ to HfO₂, which should shift nothing, yet its vacuum step lies 0.26 ± 0.05 V from that of the stack with no layer, for an unknown cause. So the zero of these shifts is unsure by about that much, and those from the blank were mostly more negative than the measured ones. This layer's mean shift is negative from the blank and positive from the stack with no layer, so the calculation doesn't show which way it moves a threshold.", "threshold_shift_of_all_cells_V": {"mean": -0.208, "standard_error": 0.078, "cells": 127, "mean_from_the_stack_with_no_layer": 0.052}, "r2SCAN": {"vacuum_step_hafnia_less_silica_eV": -1.725, "slab_gap_eV": 4.308, "highest_filled_state_shares": {"O": 0.94, "Si": 0.02, "Hf": 0.02, "B": 0.01, "Sm": 0.01}, "lowest_empty_state_shares": {"O": 0.39, "Si": 0.0, "Hf": 0.6, "B": 0.0, "Sm": 0.0}, "threshold_shift_V": 0.2, "largest_force_left_eV_per_angstrom": 0.065, "dopants": {"B": {"effective_coordination_number": 2.94, "oxygen_bond_angstrom": 1.369, "share_of_its_oxygens_on_Si": 0.56, "share_of_its_oxygens_on_Hf": 0.44}, "Sm": {"effective_coordination_number": 4.82, "oxygen_bond_angstrom": 2.317, "share_of_its_oxygens_on_Si": 0.2, "share_of_its_oxygens_on_Hf": 0.8}}, "Si_O_Si_bridges": 41, "oxygens_on_one_Si": 14, "O_O_bonds": 0}, "structure_from_the_learned_potentials": {"cell_angstrom": [10.5, 10.5, 29.0], "elements": "O Si Si O O O Si O O O O Si O Si Si O Si Si O O O Si Si O O O O O O O O O Si O O O Si Si O O O Si O O O O Si O Si O Si O O O O Si O O Si Si O O Si Si O O Si O Si O O O Hf O O Hf O O Hf O O O Hf Hf Hf O O Hf O O Hf O O Hf O O O Hf O O O O O O Hf Hf O O O O O O O O O O O Hf Hf O O O O O O Hf Hf O O Hf O O Hf Hf Hf O O O O Hf O Hf Hf Hf O B O Sm O O O O O O B Sm O O B B B B O O", "tags": "11011110011110101111101110110111100101000000001100000110011111001001000012212211222112212211122211111112211121121222122111212212221122222111122111111111111111111111", "positions_angstrom": [[1.168, 2.198, 9.379], [1.732, 8.081, 9.491], [0.545, 3.571, 8.896], [9.664, 0.519, 13.001], [0.148, 4.631, 10.024], [7.492, 2.67, 12.419], [3.68, 2.038, 12.194], [4.433, 6.752, 5.309], [5.133, 9.379, 5.805], [8.282, 8.958, 13.894], [4.866, 5.52, 9.521], [10.136, 6.091, 10.524], [9.104, 1.331, 18.094], [8.955, 9.348, 6.946], [3.709, 9.508, 11.45], [5.259, 4.156, 5.365], [9.64, 9.748, 13.982], [4.644, 7.547, 13.728], [2.191, 9.325, 16.352], [6.116, 1.479, 10.264], [10.122, 5.904, 12.133], [8.358, 6.497, 8.199], [0.81, 9.111, 15.658], [5.047, 2.875, 12.121], [3.746, 0.422, 12.29], [4.256, 7.725, 7.746], [8.73, 6.401, 9.773], [0.452, 7.415, 10.181], [6.817, 6.023, 8.123], [6.221, 7.932, 13.439], [9.088, 1.341, 10.404], [3.833, 8.361, 12.567], [5.898, 0.062, 9.527], [9.848, 2.943, 7.922], [9.446, 10.3, 8.16], [2.422, 9.172, 10.48], [4.066, 5.213, 5.743], [10.106, 0.576, 11.457], [5.896, 3.523, 7.775], [5.955, 1.586, 5.85], [10.474, 4.151, 5.632], [6.244, 3.152, 6.229], [1.408, 8.662, 7.983], [2.59, 8.597, 5.742], [10.284, 9.016, 6.02], [8.441, 7.936, 7.519], [6.417, 2.77, 11.208], [1.448, 4.695, 13.98], [6.064, 0.06, 6.463], [7.864, 3.404, 6.043], [1.165, 8.214, 6.45], [2.559, 4.74, 5.295], [1.379, 4.453, 7.799], [7.342, 9.832, 9.563], [1.162, 0.952, 11.376], [1.242, 4.994, 6.247], [0.971, 6.608, 6.278], [2.61, 6.72, 9.404], [0.015, 4.68, 13.108], [8.842, 10.382, 9.637], [4.916, 9.611, 10.371], [6.763, 3.99, 10.171], [9.262, 3.897, 6.707], [3.867, 6.323, 8.536], [0.525, 8.872, 14.042], [5.434, 0.229, 7.963], [4.122, 8.143, 6.148], [9.768, 9.62, 10.762], [6.134, 4.733, 8.837], [9.126, 5.378, 7.349], [7.634, 10.082, 6.306], [3.843, 5.244, 7.342], [7.238, 1.273, 17.15], [5.519, 7.684, 21.888], [5.518, 10.407, 21.694], [7.662, 3.282, 14.295], [9.018, 7.683, 21.886], [7.27, 5.197, 23.649], [0.416, 2.554, 18.267], [0.38, 2.196, 16.17], [9.021, 10.406, 21.695], [0.268, 2.756, 23.699], [9.018, 3.904, 23.276], [8.945, 4.93, 19.628], [5.893, 4.686, 16.437], [3.767, 5.198, 23.649], [9.016, 2.432, 21.886], [7.274, 8.026, 17.401], [3.768, 8.006, 23.701], [7.268, 2.756, 23.705], [9.136, 10.433, 19.566], [7.333, 6.352, 20.102], [8.663, 8.651, 18.758], [9.02, 9.153, 23.278], [0.269, 8.005, 23.701], [0.269, 10.448, 23.652], [4.151, 4.578, 15.402], [1.912, 5.24, 19.485], [5.917, 6.284, 17.701], [6.281, 2.654, 15.937], [7.306, 3.884, 19.358], [7.214, 0.574, 19.853], [2.832, 2.701, 13.44], [0.267, 5.198, 23.649], [2.019, 3.903, 23.276], [0.012, 7.628, 18.344], [0.499, 9.284, 19.284], [3.458, 9.225, 19.177], [7.268, 10.446, 23.652], [1.852, 6.741, 18.09], [7.36, 9.948, 16.67], [9.02, 5.157, 21.692], [2.136, 3.804, 18.126], [2.019, 10.406, 21.694], [5.519, 5.158, 21.693], [5.519, 2.432, 21.889], [5.681, 8.735, 18.332], [5.519, 3.904, 23.276], [7.268, 6.568, 22.176], [2.01, 1.245, 18.018], [10.146, 10.499, 15.469], [0.227, 3.871, 19.86], [2.019, 2.432, 21.887], [3.797, 5.942, 19.969], [3.768, 2.756, 23.702], [3.768, 1.317, 22.177], [5.734, 5.213, 19.53], [7.269, 8.005, 23.703], [2.018, 5.157, 21.693], [2.019, 9.153, 23.277], [3.782, 1.144, 20.121], [9.651, 4.156, 17.656], [0.268, 6.568, 22.175], [5.519, 9.154, 23.278], [0.267, 1.317, 22.176], [2.018, 7.684, 21.885], [3.768, 10.447, 23.653], [2.956, 2.385, 10.792], [7.925, 4.734, 16.12], [2.087, 0.045, 19.584], [4.956, 3.935, 18.065], [7.268, 1.318, 22.178], [3.768, 6.568, 22.175], [5.271, 10.349, 19.478], [7.318, 7.463, 15.494], [1.749, 1.853, 10.537], [0.689, 3.312, 12.41], [3.654, 2.478, 17.188], [4.308, 7.781, 15.277], [8.801, 6.257, 17.785], [8.606, 1.778, 15.437], [4.324, 5.961, 13.392], [5.297, 1.053, 17.866], [6.138, 4.673, 14.226], [7.262, 8.085, 14.303], [3.683, 7.944, 17.337], [10.341, 8.096, 16.427], [0.27, 1.202, 20.046], [1.748, 3.519, 13.307], [9.918, 1.426, 15.724], [4.78, 5.013, 14.238], [8.839, 5.044, 17.044], [9.253, 4.338, 13.99], [0.14, 6.397, 20.011]]}, "structure_after_r2SCAN": {"cell_angstrom": [10.5, 10.5, 29.0], "elements": "O Si Si O O O Si O O O O Si O Si Si O Si Si O O O Si Si O O O O O O O O O Si O O O Si Si O O O Si O O O O Si O Si O Si O O O O Si O O Si Si O O Si Si O O Si O Si O O O Hf O O Hf O O Hf O O O Hf Hf Hf O O Hf O O Hf O O Hf O O O Hf O O O O O O Hf Hf O O O O O O O O O O O Hf Hf O O O O O O Hf Hf O O Hf O O Hf Hf Hf O O O O Hf O Hf Hf Hf O B O Sm O O O O O O B Sm O O B B B B O O", "tags": "11011110011110101111101110110111100101000000001100000110011111001001000012212211222112212211122211111112211121121222122111212212221122222111122111111111111111111111", "positions_angstrom": [[1.197, 2.204, 9.352], [1.735, 8.099, 9.488], [0.545, 3.571, 8.896], [9.635, 0.634, 12.977], [0.152, 4.634, 10.026], [7.504, 2.71, 12.414], [3.682, 2.097, 12.187], [4.433, 6.752, 5.309], [5.133, 9.379, 5.805], [8.179, 9.118, 13.867], [4.862, 5.512, 9.52], [10.143, 6.102, 10.516], [8.997, 1.39, 18.053], [8.955, 9.348, 6.946], [3.674, 9.575, 11.416], [5.259, 4.156, 5.365], [9.56, 9.861, 13.949], [4.604, 7.604, 13.644], [2.116, 9.401, 16.278], [6.114, 1.508, 10.262], [10.124, 5.935, 12.128], [8.358, 6.497, 8.199], [0.715, 9.188, 15.625], [5.061, 2.91, 12.122], [3.728, 0.482, 12.275], [4.256, 7.725, 7.746], [8.737, 6.405, 9.77], [0.453, 7.432, 10.177], [6.817, 6.023, 8.123], [6.169, 8.033, 13.363], [9.102, 1.385, 10.363], [3.762, 8.426, 12.525], [5.901, 0.09, 9.526], [9.848, 2.943, 7.922], [9.446, 10.3, 8.16], [2.396, 9.239, 10.441], [4.066, 5.213, 5.743], [10.105, 0.638, 11.439], [5.896, 3.523, 7.775], [5.955, 1.586, 5.85], [10.474, 4.151, 5.632], [6.244, 3.152, 6.229], [1.408, 8.662, 7.983], [2.59, 8.597, 5.742], [10.284, 9.016, 6.02], [8.441, 7.936, 7.519], [6.43, 2.796, 11.203], [1.445, 4.758, 13.978], [6.064, 0.06, 6.463], [7.864, 3.404, 6.043], [1.165, 8.214, 6.45], [2.559, 4.74, 5.295], [1.379, 4.453, 7.799], [7.346, 9.862, 9.579], [1.164, 1.009, 11.377], [1.242, 4.994, 6.247], [0.971, 6.608, 6.278], [2.629, 6.746, 9.422], [0.005, 4.724, 13.119], [8.849, 10.405, 9.636], [4.899, 9.66, 10.363], [6.782, 4.009, 10.168], [9.262, 3.897, 6.707], [3.867, 6.323, 8.536], [0.417, 8.948, 14.013], [5.434, 0.229, 7.963], [4.122, 8.143, 6.148], [9.775, 9.665, 10.778], [6.134, 4.733, 8.837], [9.126, 5.378, 7.349], [7.634, 10.082, 6.306], [3.843, 5.244, 7.342], [7.121, 1.371, 17.127], [5.374, 7.733, 21.856], [5.372, 10.456, 21.663], [7.62, 3.369, 14.283], [8.873, 7.732, 21.855], [7.125, 5.246, 23.618], [0.293, 2.618, 18.249], [0.311, 2.281, 16.139], [8.876, 10.456, 21.663], [0.123, 2.805, 23.668], [8.873, 3.953, 23.244], [8.802, 4.99, 19.594], [5.797, 4.79, 16.373], [3.622, 5.247, 23.618], [8.871, 2.482, 21.855], [7.163, 8.129, 17.356], [3.622, 8.055, 23.67], [7.123, 2.805, 23.673], [9.007, 10.508, 19.537], [7.188, 6.396, 20.064], [8.531, 8.734, 18.727], [8.875, 9.202, 23.246], [0.124, 8.054, 23.669], [0.124, 10.497, 23.62], [4.091, 4.674, 15.288], [1.76, 5.297, 19.457], [5.806, 6.379, 17.656], [6.194, 2.75, 15.894], [7.167, 3.945, 19.272], [7.088, 0.669, 19.825], [2.834, 2.763, 13.437], [0.122, 5.247, 23.618], [1.874, 3.952, 23.244], [-0.129, 7.702, 18.331], [0.369, 9.354, 19.258], [3.344, 9.31, 19.149], [7.123, 10.495, 23.62], [1.682, 6.778, 18.073], [7.248, 10.055, 16.635], [8.875, 5.206, 21.66], [2.002, 3.867, 18.106], [1.874, 10.455, 21.663], [5.374, 5.207, 21.662], [5.374, 2.482, 21.857], [5.59, 8.836, 18.307], [5.374, 3.953, 23.245], [7.123, 6.618, 22.144], [1.865, 1.297, 17.988], [10.067, 10.584, 15.446], [0.08, 3.924, 19.846], [1.874, 2.481, 21.855], [3.656, 6.005, 19.919], [3.624, 2.806, 23.671], [3.623, 1.366, 22.146], [5.59, 5.274, 19.476], [7.124, 8.054, 23.672], [1.872, 5.206, 21.661], [1.874, 9.202, 23.245], [3.643, 1.223, 20.092], [9.548, 4.245, 17.626], [0.122, 6.617, 22.144], [5.374, 9.203, 23.246], [0.122, 1.366, 22.145], [1.873, 7.733, 21.853], [3.623, 10.496, 23.621], [2.959, 2.45, 10.789], [7.828, 4.815, 16.086], [1.961, 0.112, 19.555], [4.813, 4.049, 17.976], [7.122, 1.367, 22.146], [3.623, 6.618, 22.144], [5.141, 10.445, 19.44], [7.249, 7.571, 15.439], [1.764, 1.888, 10.524], [0.683, 3.362, 12.417], [3.503, 2.538, 16.998], [4.272, 7.804, 15.193], [8.679, 6.343, 17.75], [8.534, 1.86, 15.414], [4.309, 6.026, 13.262], [5.183, 1.131, 17.82], [6.106, 4.763, 14.161], [7.184, 8.207, 14.255], [3.593, 7.925, 17.306], [10.25, 8.19, 16.415], [0.136, 1.269, 20.022], [1.747, 3.582, 13.3], [9.842, 1.511, 15.702], [4.751, 5.096, 14.133], [8.734, 5.132, 17.017], [9.248, 4.382, 14.006], [-0.016, 6.457, 19.988]]}, "notes_on_the_results": {"known_limit": "Where our DFT code holds a lanthanide's 4f shell in the core, it uses pslibrary's PAW files with an added f projector. That projector was set by agreement with VASP, so a repeat in VASP isn't wholly independent. "}, "run_times": ["melt and quench of 2 cells with the learned potential PET-MAD, 64 runs (164 atoms): 2,184 to 7,458 s each on 4 vCPUs (AMD EPYC, Intel Xeon).", "r²SCAN relaxation in our DFT code, 128 runs (164 atoms): 127 to 865 s each on 16 vCPUs (AMD EPYC, Intel Xeon).", "HSE06 single point in our DFT code, 4 runs (164 atoms): 640 to 742 s each on 16 vCPUs (AMD EPYC, Intel Xeon)."]}